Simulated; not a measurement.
{"formula": "Ni4Pt", "space_group": "Imma", "property": "magnetic ground state among collinear orders", "method": {"name": "r²SCAN", "program": "dft", "known_error": "On metals of V to Ni other than oxides and halides in our tests, it told rightly whether a magnet has a net moment or is an antiferromagnet in 82 of 96, made strong magnets' net moments 14% too large on average, and gave moments to 13 of 22 that have no magnetic order. Its competing phases and elements may have used any of our builds. Put on one zero, their energies agreed within 0.13 meV per atom in nine of ten, but about one magnetic run in fifty ended in another state."}, "notes": ["The moments are spins alone, and a site's is that within a sphere whose radius is about 0.4 of its atom's shortest bond.", "A label such as Ni1 counts that element's sites, in the structure's order.", "The values with spin–orbit coupling rest on a further run, with no atom moved and the spins started along c. All the others leave it out.", "Moments that are too large can reverse the polarisation's sign, as they do in iron.", "Another structure of this formula, one from Alexandria in space group I4/m, lies 68 meV per atom below the crystal.", "In our tests r²SCAN made most magnetic metals' net moments too large, a few by over half. A weak moment can be several times too large, and even a large one may not be real."], "caution": "Some of these results are doubtful; see the notes after them.", "structure": {"cell": {"a": 3.865, "b": 5.01, "c": 12.053}, "sites": [["Ni", "4a", 0, 0, 0], ["Ni", "4e", 0, 0.25, 0.3895], ["Ni", "8h", 0, 0.0092, 0.1974], ["Pt", "4e", 0, 0.25, 0.6031]], "relaxed_in": "r²SCAN", "starting_structure": "a calculated one from the Alexandria database"}, "values": {"magnetic_order": "ferromagnetic", "kind_of_order_is_decided_in_this_method": true, "net_moment_μB_per_formula_unit": 3.46, "magnetisation_T": 0.69, "site_moments_μB": {"Ni1": 0.86, "Ni2": 0.91, "Ni3": 0.82, "Pt": 0.34}, "spin_polarisation_at_fermi_level_percent": -78, "with_spin_orbit": {"sizes_of_spin_moments_μB": {"Ni": 0.85, "Pt": 0.34}, "net_spin_moment_μB_per_formula_unit": 3.45}, "without_it_on_the_same_k_points": {"sizes_of_spin_moments_μB": {"Ni": 0.86, "Pt": 0.35}, "net_spin_moment_μB_per_formula_unit": 3.51}, "list_of_orders": [{"order": "parallel spins", "energy_meV_per_magnetic_atom": 0}, {"order": "spins opposed in all of the Ni3–Ni3 pairs at 2.31 Å, none of the Ni1–Ni3 pairs at 2.38 Å and all of the Ni2–Ni3 pairs at 2.61 Å", "energy_meV_per_magnetic_atom": 48}, {"order": "spins opposed in none of the Ni3–Ni3 pairs at 2.31 Å, half of the Ni1–Ni3 pairs at 2.38 Å and none of the Ni2–Ni3 pairs at 2.61 Å (0.2 μB on Pt)", "energy_meV_per_magnetic_atom": 60}]}, "ground_state": {"method": "r²SCAN", "program": "dft", "energy_above_hull_meV_per_atom": 73}, "notes_on_the_results": {"notes": ["By their coarse meshes of k-points, the list's energies can be several meV off.", "The polarisation is averaged over about 0.1 eV, and is negative since it favours the minority spin.", "This is the lowest state found from 27 collinear starts. The list's distances and energies, per Ni, are from rougher runs with fewer k-points, on the structure relaxed from parallel spins. With the two compared states relaxed and with the full k-points, the best other state lies 44 meV per Ni higher. The list leaves out further states, from +56 up."]}}